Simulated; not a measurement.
{"formula": "Sc4RhIr3", "space_group": "I4/mmm", "property": "plasma frequency and Fermi velocity", "method": {"name": "r²SCAN", "program": "The DFT code and BoltzTraP2 26.3.1", "known_error": "In our tests on 28 metals, its plasma frequencies missed the measured ones by 13% in the median and were mostly too high, most of all in the magnets Fe and FeSn, at 1.7 and 2.6 times the measured."}, "notes": ["BoltzTraP2 interpolated the bands from 2326 irreducible k-points. The sums over the Fermi surface are at 300 K, without spin–orbit coupling. The plasma frequency is Drude's, unscreened. All electrons are taken to have one mean free path λ, which isn't calculated. Correlations that make electrons heavier are left out."], "values": {"plasma_frequency_eV": 3.34, "rms_fermi_velocity_1e5_m_per_s": 5.51, "resistivity_times_mean_free_path_1e-16_ohm_m2": 27.3, "lowest_plasma_frequency_eV": 3.25, "highest_plasma_frequency_eV": 3.53, "resistivity_times_mean_free_path_along_best_axis_1e-16_ohm_m2": 26.0, "resistivity_times_mean_free_path_along_worst_axis_1e-16_ohm_m2": 28.0}, "structure": {"cell": {"a": 4.54, "c": 12.854}, "sites": [["Sc", "8g", 0, 0.5, 0.1246], ["Rh", "2a", 0, 0, 0], ["Ir", "2b", 0, 0, 0.5], ["Ir", "4e", 0, 0, 0.2498]], "relaxed_in": "r²SCAN", "starting_structure": "a calculated one from the Alexandria database"}, "ground_state": {"method": "r²SCAN", "program": "dft", "energy_above_hull_meV_per_atom": 2, "magnetic_order": "none"}, "notes_on_the_results": {"notes": ["The plasma frequency is 3.25 eV in the ab plane and 3.53 along c, with a root mean square of 3.34. On their own k-mesh, these sums have 0.23 states per eV and atom at the Fermi level.", "The resistivity times λ is 28.0 × 10⁻¹⁶ Ω m² in the ab plane and 26.0 along c, with a harmonic mean of 27.3."]}, "run_times": {"this_property": ["r²SCAN single point with band energies, 2 runs (8 atoms, 400 k-points): 17 s (bands at 65 k-points) and 25 s (bands at 153 k-points) on 4 vCPUs (AMD EPYC).", "r²SCAN single point with band energies, 8 runs (8 atoms, 400 k-points): from 10 s (bands at 338 k-points) to 18 s (bands at 1,163 k-points) on 16 vCPUs (AMD EPYC), summing to 1.9 min.", "BoltzTraP2, band interpolation and Boltzmann transport, 5 runs (8 atoms, 8 bands): from 10 s (65 irreducible k-points) to 41 s (2,326 irreducible k-points) on 4 vCPUs (Intel Xeon), summing to 91 s.", "Together these used 38 vCPU-minutes."]}}